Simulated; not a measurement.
{"formula": "Cu3PS4", "space_group": "P-43m", "property": "relaxed structure and formation energy", "method": {"name": "r²SCAN", "program": "dft", "known_error": "On compounds other than oxides and halides in our tests, it missed measured formation enthalpies by 0.06 eV per atom and volumes by 1.6% on average. Its competing phases and elements may have used one too. Put on one zero, their energies agreed within 0.13 meV per atom in nine of ten, but about one magnetic run in fifty ended in another state."}, "notes": ["A learned potential took the relaxation's first steps, and DFT finished it. No distortion of lower symmetry was looked for, except any that an order of spins or orbitals brings, so the crystal may be unstable against one.", "The hull is built from a list of measured and predicted phases of these elements, in the same method. Most of those were relaxed by a learned potential and then loosely by DFT, which in a few left the potential's cell as it was.", "In our tests the cohesive energies of 22 transition metals missed by 0.4 eV per atom on average, and a compound carries its elements' errors in proportion.", "The formation energy is relative to fcc Cu, black P (measured enthalpies usually start from red P or else from white P, which lies higher) and orthorhombic S₈.", "r²SCAN puts Cu's and Ag's filled d levels too high, so such a compound's gap is typically 0.6 to 1.1 eV too narrow, and can close."], "caution": "Some of these results are doubtful; see the notes after them.", "structure": {"cell": {"a": 5.16}, "sites": [["Cu", "3c", 0, 0.5, 0.5], ["P", "1a", 0, 0, 0], ["S", "4e", 0.2355, 0.2355, 0.2355]], "relaxed_in": "r²SCAN", "before_relaxation": {"source": "a calculated one from the Open Quantum Materials Database", "space_group": "P-43m", "cell": {"a": 5.189}, "sites": [["Cu", "3c", 0, 0.5, 0.5], ["P", "1a", 0, 0, 0], ["S", "4e", 0.2355, 0.2355, 0.2355]]}}, "values": {"formation_energy_eV_per_atom": -0.332, "energy_above_hull_meV_per_atom": 40, "cohesive_energy_eV_per_atom": 3.69, "band_gap_eV": 0.0, "states_at_fermi_level_per_eV_per_atom": 0.019, "unenhanced_sommerfeld_coefficient_mJ_per_K2_per_mol_of_atoms": 0.05, "density_g_per_cm3": 4.23, "volume_Å3_per_atom": 17.17, "magnetic_order": "none", "dimensions_of_bonding": 3, "is_polar": false, "nearest_neighbours_Å": {"P–S": 2.1, "Cu–S": 2.28}, "neighbours": {"Cu": "4 S at 2.28 Å [CuS₄ tetrahedron, angles 106 to 116°]", "P": "4 S at 2.10 Å", "S": "1 P at 2.10 Å and 3 Cu at 2.28 Å"}, "shortest_distances_of_other_pairs_Å": {"Cu–Cu": 3.65}, "lowest_mixture_of_other_formulas": [{"formula": "Cu2PS4", "space_group": "I-42m", "share_of_atoms": 0.438, "formation_energy_eV_per_atom": -0.325, "structure_is_from": "Alexandria"}, {"formula": "CuS", "space_group": "R-3m", "share_of_atoms": 0.375, "formation_energy_eV_per_atom": -0.293, "structure_is_from": "our own calculations"}, {"formula": "CuPS", "space_group": "Pnma", "share_of_atoms": 0.188, "formation_energy_eV_per_atom": -0.297, "structure_is_by_analogy": true}], "energy_above_that_mixture_meV_per_atom": -24}, "measured": ["Measured on Cu3PS4 (Pmn21): volume 17.52 Å³/atom (diffraction)."], "notes_on_the_results": {"notes": ["The states at the Fermi level are averaged over about 0.1 eV. The mesh of k-points doesn't resolve so few, so they and the Sommerfeld coefficient are only rough.", "Through its 4 S, Cu shares corners with 8 Cu (Cu–S–Cu 106°) and 4 P. Through its 4 S, P shares corners with 12 Cu.", "The crystal lies 40 meV per atom above another structure of this formula, a measured one (COD 8104123) in space group Pmn2_1. That structure has a formation energy of −0.372 eV per atom and 17.2 Å³ per atom, and is listed with 16 atoms in its primitive cell. On its own mesh of k-points, that structure's gap is 1.4 eV in r²SCAN.", "The CuS in the mixture lies 8 meV per atom below a measured form, which is in space group P6_3/mmc (COD 9009723).", "No lower state came from starting with parallel spins.", "Any gap is under 0.05 eV, as the valence and conduction bands touch or nearly do. They are at most 0.02 eV apart."]}, "run_times": {"relaxation_and_ground_state": ["r²SCAN single point, 6 runs (8 atoms): from 7 s (256 k-points, light settings) to 14 s (256 k-points, spin-polarised, light settings) on 4 vCPUs (AMD EPYC), summing to 63 s.", "r²SCAN relaxation, 2 runs (8 atoms): 10 s (7×7×7 k-mesh, 2 steps) and 13 s (128 k-points, 4 steps) on 4 vCPUs (AMD EPYC).", "r²SCAN single point with band energies, 2 runs (8 atoms, 500 k-points): 10 s (bands at 5 k-points) and 15 s (bands at 79 k-points) on 4 vCPUs (AMD EPYC).", "r²SCAN single point with band energies (8 atoms, 500 k-points, bands at 206 k-points): 15 s on 16 vCPUs (AMD EPYC).", "Together these used 11 vCPU-minutes."]}}